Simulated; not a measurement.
{"film": "Pt", "face": "Pt(111)", "precursor": "Pt(CH3)2(CO)2", "co_reactants": ["CH3CH(CH3)OH"], "about": "A calculated cycle of thermal atomic layer deposition (ALD), in growth on one face of the film itself, so it says nothing of nucleation on another material. Its values are calculated, and use a measurement only where they say so. The precursor and the process may never have been tried, and volatility wasn't calculated. * marks an adsorbed species, (g) a gas and (s) a solid. Formulas show which atoms are joined, and no multiple bonds.", "caveat": "In rev-vdW-DF2's tests of this slab with Cl, CO and an adatom, a finer k-mesh than the energies' moved an energy of adsorption by up to 0.02 eV (1.5%), a wider cell (where the site was the same) by 0.03 eV (1.7%), and more held layers by 0.04 eV (2.7%), where the percentages are of those energies' mean size.", "series": ["Thermal ALD on Pt(111) with CH3CH(CH3)OH, in which the metal's precursor changes", "Thermal ALD on Pt(111) from Pt(CH3)2(CO)2, in which the co-reactant changes", "Thermal ALD from Pt(CH3)2(CO)2 and CH3CH(CH3)OH, in which the film or its face changes"], "conditions": "Pt(CH3)2(CO)2 at 10 Pa for 2 s, then CH3CH(CH3)OH at 100 Pa for 10 s, each followed by 5 s in vacuum.", "method": {"slab": "The slab was cut from the crystal at rev-vdW-DF2's lattice (a = 3.954 Å), and is 6.8 Å thick, with its lowest 50% of atoms held.", "dft": "Plane-wave PAW DFT in our DFT code. Each adsorbed fragment and each step was calculated alone on a slab about 11 to 14 Å wide. Learned potentials proposed poses and paths, and rev-vdW-DF2 gave the structures and the adsorbates' harmonic vibrations. r²SCAN+rVV10, optB88-vdW and RPBE are single points on those. optB88-vdW is close kin to rev-vdW-DF2, so their agreement shows little. RPBE has no dispersion, and can leave a molecule unbound on those structures, which acts as a false barrier to its landing, so its kinetics means little for bulky precursors.", "network": "The steps were listed by rule: the loss of each ligand, the scissions of small fragments, chosen transfers of H and of ligands, and the ways to volatile products. A step outside that list may be faster. A metal complex or silane that any of our cycles doses is taken only in the pose in which it lands, even where a step makes it on the face. Some have a form that is lower by 0.2 to about 2 eV, so such a step can be far too slow. A larger ligand breaks down only by the one or two routes that a rough search with the learned potential PET-MAD found easiest, and takes H in one order. That choice matters: for one Ru precursor, adding other cycles' carbon fragments cut the growth 7 to 600 times, and the precursor's own deposition thousands of times.", "rates": "Harmonic transition-state theory, on the adsorbates' own modes less a saddle's lowest, with those under 50 cm⁻¹ raised to that, and ideal gases with their full entropy. There's no tunnelling, and equivalent paths count once. Diffusion and a molecule's landing in its adsorbed state are assumed to have no barrier. An atom joins or leaves a solid, with no barrier, as a bare adatom. On a flat face a lone one usually lies well above the solid, so the last ligand may leave more easily at a real step or island. A metal atom can also do so with one of the face's O, as at a kink, and in a further run with one halogen. Either can give etching, which may or may not be real. Where DFT's layers of a compound film's own elements, or of Al or Zn, gather into islands, atoms also pass straight between those and the solids, which can speed etching as well as growth, though a step's values are a lone adatom's. Other atoms first have to leave theirs.", "simulation": "Our own mean-field rate equations, with 15 sites a nm² and nothing fitted to measurements, ran from the clean face for up to 100 cycles. Residues can go on building up for thousands, so even a growth that isn't marked as still changing may later fall, or stop. By-products never return, one with a metal, Si or B but no C or H leaves no faster than its vapour pressure in that functional allows (where it isn't also a reactant, and the calculated solids and 100 Pa of O2 can make it up; RPBE's is often many powers of ten above the others', and can give false etching), and the face keeps its structure. In a cycle, residues stay on top and block the face, and a solid that their chemical potentials favour is only noted. The precursor was also run by itself, on the steps that all its cycles on this face share, and once more with its metal's carbides, nitrides, oxides and phosphides free to grow and one atomic layer of the film within reach. Any carbon of its own can also become graphite, with no barrier, in a third such run, and in no other. In those three its own O, and its N except on a nitride, are crowded as its other fragments are. No other solid has a surface of its own, so the model can miss the growth of an oxide that ends a real window. The cycles ended sooner only where they repeated exactly, or were very slow to integrate. Any others are marked as still changing if their deposit varied by over 5% plus 0.005 atoms a nm² in the last 30, unless they swing. A swing's mean can depend on the time steps. Bare foreign adatoms that are under 1e-20 a site name no solid, unless the face also holds islands of them, or bare carbon chains.", "crowding": "A fragment's binding weakens as in DFT's layers of it, or of one with the same two or more atoms other than H, and steeply beyond the densest, which a small cell can make too sharp for a large ligand. Any other, and NH3, is raised by the layer's spreading pressure times its van der Waals footprint, and if it's volatile by at most its binding. Any attraction in DFT's layers is left out, unless single atoms gather into islands. A gas with a calculated vapour pressure counts as volatile above 1e-4 Pa, a sharp switch that can itself start or stop the growth. Only this cycle's own layers lend their curves, so another cycle on this face may crowd the same fragment differently. A molecule that may lie on top of the layer takes almost no room, so one that evaporates slowly can pile up past a layer. A metal complex's saddle is raised as its reactants are, and any other by the mean of its two sides. There are no hydrogen bonds between unlike species, so NH3 and H2O are hindered too much. In 5678 of our rev-vdW-DF2 calculations of a fragment or a saddle in a layer of another, made after this rule was chosen, the mean rise was 0.52 eV, and 0.80 eV by this rule, whose mean error was 0.50 eV (77% of the rises' mean size). 40% of those layers were of O, CO, Cl or F, and 75% on pure metals. A full layer can jam, since a step's products need their whole size in it, which can give a false lack of growth. Growth can be very sensitive to those sizes: making one residue 7% smaller cut one cycle's a hundredfold, and giving fragments that differ only in H their own sizes, in place of one, moved some onsets by over 200 K, in several functionals alike. The model also assumes that H crowds only H, that bare metal atoms crowd only each other, that a co-reactant's own O, N, halogen, Si, B, Al or Zn species crowd only each other (but for O beside a halide or oxide precursor), and that all the rest crowd each other. In DFT's layers those groups do crowd each other. The assumption stands in for a real layer's defects and for reactions on top of it, so the groups' amounts can add up to more than a real face holds. One further run has a single group. Where a layer was calculated in two cells, and its lone fragment binds more strongly in the wider one than in the narrower, that gain is left out, as is any smaller repulsion."}, "checks_against_measurements": ["This model missed our pass mark against published processes (70% of each outcome right, and temperatures within 50 K, better than guessing their median and 75% in order). So did an earlier version, whose cases guided its changes. It ran at its own doses, on flat faces, and is fitted to no case, but wasn't built blind to any. Growth counted, self-limited or not, at any temperature that the paper tried, unless one foreign solid stayed favoured. The figures are rev-vdW-DF2's. Its new cases are too few for a pass. Of 6 processes that grew the metal, it grew it in 3, but all of those are just old cases with one more dose. In 6 that grew an oxide or a nitride, it grew no metal, but nothing else either. For 7 precursors, its temperatures of decomposition were a mean 219 K from the published ones (42% of the absolute temperature; +162 K with its sign), or 120 K (23%; +40 K) if their carbon can become graphite, against 85 K for guessing their median. Many of the published ones are only upper bounds, and one is disputed. On the old cases, which are no test of the changes, it grew the metal in 19 of the 24 that did (RPBE in 4, and rev-vdW-DF2 in 2 if every adsorbate crowds every other), and wrongly in 3 of the 11 that didn't. It was off by 78 K (16%; +58 K) in 18 lowest reported temperatures of growth, against 47 K for guessing, and by 267 K (50%; +255 K) in 8 of decomposition, or 126 K (24%; +37 K) with graphite, against 86 K. Temperatures outside 50 to 650 °C count as those ends, and without graphite 9 of the 15 precursors didn't decompose below 650 °C. Most of the processes that grew the metal burn the ligands of Ru, Rh or Ir, and none confirms the model's growth from a chloride, or of a silicide or an aluminide.", "The model also missed our pass mark on published processes for Co, Cu, Ni, Pt, W and four nitrides, with no silicide or aluminide among them. They were listed beforehand, but the model was then changed after runs on closely related cycles, and a few weren't calculated. In rev-vdW-DF2 it grew the metal in 13 of 15 that did (7 if every adsorbate crowds every other, and 4 in RPBE), though two of those were only a Cu precursor's own decomposition. The count stayed at 13 until more of nitrogen's steps were added, which made it 14, but that came after these results had been seen, so the gain is no test. It grew the metal in just 2 of 12 more that had been set aside as poorer tests. It grew a conducting nitride in 2 of 10 that did, and only from 450 °C. Of 28 that gave an oxide, another nitride or nothing, it wrongly grew the conductor in 11 (4 with that crowding), and nothing in 14. With O₂ or O₃ as the only co-reactant, all 12 processes of Co, Cu, Ni and W really gave oxides, but it gave the metal in 7. It was off by a mean 122 K (23% of the absolute temperature; +89 K with its sign) in 11 lowest reported temperatures of growth, most of all on the nitrides, against 79 K for guessing their median. In 11 temperatures of decomposition, many only bounds and none on Cu or Ni, it was off by 264 K (51%; +264 K), or 135 K (26%; +84 K) with graphite, against 66 K. Those figures count as 650 °C the 2 that didn't grow below that, and the 7 that didn't decompose (1 with graphite).", "Against the tabulated enthalpies of 26 whole reactions of 12 precursors (halides, carbonyls and RuO₄), for each molecule of precursor, the mean absolute error was 1.57 eV (47% of the mean size) in rev-vdW-DF2, 1.59 (47%) in r²SCAN+rVV10, 1.94 (57%) in optB88-vdW and 1.76 (52%) in RPBE. Every one was too far uphill in every method, so the methods' spread doesn't show this error. VASP repeated three of them in all but RPBE, and was a further 0.05 to 0.36 eV uphill (2% to 13% of the error). In rev-vdW-DF2, 93 differences between them of over 0.3 eV (5.1 on average) were 15% off, and 95% had the right sign. So rev-vdW-DF2 missed our pass mark (0.5 eV and 15%). For 3 that burn two precursors' ligands, the mean absolute error was 5.53 eV (8.9% of the mean size) in rev-vdW-DF2, 4.46 (7.1%) in r²SCAN+rVV10, 5.67 (9.1%) in optB88-vdW and 4.88 (7.8%) in RPBE. So rev-vdW-DF2 missed our pass mark (the same).", "Against 15 barriers of small molecules on Ru, Rh, Ir and NiAl, derived from measurements (three are those of functionals that match molecular beams, one of them RPBE), the mean absolute error was 0.41 eV (46% of the mean size) in rev-vdW-DF2, 0.50 (55%) in r²SCAN+rVV10, 0.35 (39%) in optB88-vdW and 0.16 (18%) in RPBE. On average rev-vdW-DF2 put the 7 from the gas 0.56 eV (77%) too low, the 5 splittings on the surface 0.29 eV (31%) too low and the 3 recombinations 0.28 eV (22%) too high. In rev-vdW-DF2, 29 differences between them of over 0.2 eV (0.87 on average) were 58% off, and 86% had the right sign. So rev-vdW-DF2 missed our pass mark (0.2 eV and 25%, with differences under 50% off and 85% right in sign). RPBE met it. Trends between faces are barely tested. No measured case had a halogen, a precursor or a large ligand, or was on Mo or a silicide.", "Against 9 binding energies of H, O and small molecules on Ru, Rh and Ir, derived from measurements, the mean absolute error was 0.33 eV (29% of the mean size) in rev-vdW-DF2, 0.49 (43%) in r²SCAN+rVV10, 0.33 (29%) in optB88-vdW and 0.29 (25%) in RPBE. In rev-vdW-DF2, all of them were too strong. RPBE's error is mostly that of NH₃ and two alkanes, which it binds too weakly or not at all. In rev-vdW-DF2, 7 differences between them of over 0.2 eV (0.61 on average) were 25% off, and 100% had the right sign. So rev-vdW-DF2 missed our pass mark (0.2 eV and 25%, with differences under 50% off and 85% right in sign). Trends between faces are barely tested. No measured case had a halogen, a precursor or a large ligand, or was on Mo or a compound."], "this_network": {"fragments": 60, "steps": {"with a saddle": 89, "with no saddle on their lowest proposed path": 4, "with an estimated top": 1, "left out for want of a value": 1}, "layers": 10, "left_out": ["CH3OH* → CH3* + OH*"]}, "how_steps_are_given": "Each functional's list is the reaction energy and the barrier (electronic, in eV), and log10 of the rate constant per second at 200, 300 and 400 °C. All are for the bare face, and count from reactants that lie apart, so crowding changes them. A rate is the constant times each reactant's coverage, and a landing's is for one site at its dose's pressure. The bonds and the prefactor are rev-vdW-DF2's, and the prefactor goes with the electronic barrier at 300 °C. The lists of fastest steps rank only scissions, chosen transfers and desorption, and not additions or most other reverse steps, which may be faster.", "cycle": {"simulation": "rev-vdW-DF2's at 125 °C", "outcome": "unlimited growth, with solid C favoured", "its last cycle's balance for each Pt atom, to two figures, without traces but with side reactions, which an endless supply of gas can make huge": "Pt(CH3)2(CO)2(g) → Pt(s) + 0.74 C2H2(g) + 2 CO(g) + 1.2 H2(g) + 0.51 CH4(g)", "doubt": "For its gases to leave at 125 °C, the model's crowding has to weaken their binding: C2H2's by at least 1.2 eV. On a real face they may stay, or react in another way.", "route": "One closed route along that cycle's net flows, for one unit of Pt. Others run beside it, so its net reaction needn't be the balance. On balance this route takes up no CH3CH(CH3)OH.", "net": {"reaction": "Pt(CH3)2(CO)2(g) → Pt(s) + 1/3 C2H2(g) + 2 CO(g) + 4/3 CH4(g)", "electronic energy, and free energy at 200, 300 and 400 °C with each gas at 1 bar, in eV": {"rev-vdW-DF2": [0.72, -1.02, -1.35, -1.67], "r²SCAN+rVV10": [0.78, -0.97, -1.3, -1.62], "optB88-vdW": [0.67, -1.07, -1.4, -1.72], "RPBE": [0.82, -0.93, -1.26, -1.58]}, "agreement": "The functionals agree on the sign at 300 °C, where they differ by up to 0.14 eV, or 11% of its mean size.", "by_other_methods": {"about": "Enthalpy at 298 K, partly from measurement. The gases and the solid's free atoms are in each method, in Gaussians, with rev-vdW-DF2's vibrations. The atoms condense by their elements' measured enthalpies of sublimation (CRC Handbook, 2000), and a compound forms from its elements in rev-vdW-DF2. It has no spin–orbit coupling, whose lowering of a heavy atom would put deposition further downhill. No rate or simulation uses it. Against the tabulated enthalpies of 12 reductions of gaseous halides and oxides by H₂, the mean absolute error was 0.46 eV (20% of the mean size) in ωB97M-V, 0.55 (23%) in ωB97M(2) and 0.35 (15%) in CCSD(T). So ωB97M-V missed our pass mark (0.5 eV and 15%). On the 26 reactions by which the slabs' methods were checked, the mean absolute error was 0.72 eV (21% of the mean size) in ωB97M-V, 0.85 (25%) in ωB97M(2) and 0.32 (9.4%) in CCSD(T). On the 3 that burn ligands, the mean absolute error was 1.68 eV (2.7% of the mean size) in ωB97M-V, 1.68 (2.7%) in ωB97M(2) and 0.32 (2.1%) in CCSD(T) (on the 1 that gave a value). No scored case had Rh or Ir.", "enthalpy_at_25_°C_eV": {"CCSD(T)": -0.12, "ωB97M-V": -0.46, "ωB97M(2)": 0.04}}}, "doses": [{"dose": "Pt(CH3)2(CO)2", "sum": "Pt(CH3)2(CO)2(g) → Pt(s) + 1/3 C2H2(g) + 2 CO(g) + 4/3 CH4(g)", "steps": [{"step": "Pt(CH3)2(CO)2(g) → Pt(CH3)2(CO)2*", "rev-vdW-DF2": [-2.74, 0.0, 3.7, 3.6, 3.6], "r²SCAN+rVV10": [-3.23, 0.0, 3.7, 3.6, 3.6], "optB88-vdW": [-2.74, 0.0, 3.7, 3.6, 3.6], "RPBE": [-1.11, 0.0, 3.7, 3.6, 3.6]}, {"step": "Pt(CH3)2(CO)2* → Pt(CH3)2(CO)* + CO*", "rev-vdW-DF2": [-0.3, 0.1, 12.1, 12.3, 12.5], "r²SCAN+rVV10": [-0.38, 0.07, 12.5, 12.7, 12.7], "optB88-vdW": [-0.23, 0.11, 12.0, 12.2, 12.4], "RPBE": [-0.32, 0.09, 12.3, 12.5, 12.6], "bonds_at_the_saddle": "Pt–C 2.56 Å", "log10_prefactor": 13.2}, {"step": "Pt(CH3)2(CO)* → Pt(CH3)2* + CO*", "rev-vdW-DF2": [-0.24, 0.25, 9.9, 10.4, 10.7], "r²SCAN+rVV10": [-0.27, 0.19, 10.6, 11.0, 11.2], "optB88-vdW": [-0.21, 0.23, 10.1, 10.5, 10.9], "RPBE": [-0.26, 0.27, 9.7, 10.2, 10.6], "bonds_at_the_saddle": "Pt–C 2.80 Å", "log10_prefactor": 12.6}, {"step": "Pt(CH3)2* → Pt(CH3)* + CH3*", "note": "Its lowest proposed path had no saddle. Any further barrier is the height of a pose on that path over the lowest one.", "rev-vdW-DF2": [-0.04, 0.41, 8.5, 9.1, 9.6], "r²SCAN+rVV10": [-0.14, 0.34, 9.2, 9.8, 10.2], "optB88-vdW": [-0.01, 0.45, 8.0, 8.8, 9.3], "RPBE": [0.06, 0.61, 6.4, 7.4, 8.2], "log10_prefactor": 12.8}, {"step": "CO* → CO(g)", "times": "2", "rev-vdW-DF2": [1.92, 1.92, -3.7, -0.2, 2.2], "r²SCAN+rVV10": [2.15, 2.15, -6.1, -2.2, 0.5], "optB88-vdW": [1.82, 1.82, -2.6, 0.7, 2.9], "RPBE": [1.41, 1.41, 1.8, 4.3, 6.0], "log10_prefactor": 16.7}, {"step": "CH3* → CH2* + H*", "times": "2/3", "rev-vdW-DF2": [0.09, 0.7, 5.6, 6.7, 7.5], "r²SCAN+rVV10": [-0.02, 0.63, 6.4, 7.3, 8.0], "optB88-vdW": [0.22, 0.83, 4.2, 5.6, 6.5], "RPBE": [0.28, 0.88, 3.7, 5.2, 6.2], "bonds_at_the_saddle": "C–H 1.54 Å", "log10_prefactor": 12.9}, {"step": "CH2* → CH* + H*", "times": "2/3", "rev-vdW-DF2": [-0.62, 0.18, 12.1, 12.3, 12.4], "r²SCAN+rVV10": [-0.77, 0.08, 13.0, 13.1, 13.1], "optB88-vdW": [-0.5, 0.28, 11.0, 11.3, 11.6], "RPBE": [-0.52, 0.27, 11.2, 11.5, 11.7], "bonds_at_the_saddle": "C–H 1.35 Å", "log10_prefactor": 13.9}, {"step": "Pt(CH3)* + H* → Pt* + CH4*", "note": "Its top is the highest of several saddles.", "rev-vdW-DF2": [0.35, 0.47, 7.8, 8.8, 9.5], "r²SCAN+rVV10": [0.49, 0.62, 6.2, 7.5, 8.4], "optB88-vdW": [0.21, 0.42, 8.3, 9.2, 9.9], "RPBE": [0.16, 0.35, 9.1, 9.8, 10.4], "bonds_at_the_saddle": "Pt–C 2.13 Å, C–H 1.56 Å", "log10_prefactor": 12.9}, {"step": "CH3* + H* → CH4*", "times": "1/3", "rev-vdW-DF2": [0.12, 0.78, 4.8, 6.3, 7.3], "r²SCAN+rVV10": [0.29, 0.86, 3.9, 5.6, 6.8], "optB88-vdW": [0.03, 0.81, 4.5, 6.1, 7.2], "RPBE": [-0.21, 0.77, 4.9, 6.4, 7.5], "bonds_at_the_saddle": "C–H 1.48 Å", "log10_prefactor": 13.2}, {"step": "CH4* → CH4(g)", "times": "4/3", "rev-vdW-DF2": [0.15, 0.15, 11.4, 11.5, 11.6], "r²SCAN+rVV10": [0.21, 0.21, 10.8, 11.0, 11.1], "optB88-vdW": [0.19, 0.19, 11.0, 11.1, 11.2], "RPBE": [-0.11, 0.0, 13.0, 13.1, 13.1], "log10_prefactor": 12.9}, {"step": "2 CH* → C2H2*", "times": "1/3", "note": "Its lowest proposed path had no saddle. Any further barrier is the height of a pose on that path over the lowest one.", "rev-vdW-DF2": [0.65, 1.58, -3.9, -0.9, 1.2], "r²SCAN+rVV10": [0.79, 1.68, -5.0, -1.8, 0.4], "optB88-vdW": [0.61, 1.58, -3.9, -0.9, 1.2], "RPBE": [0.66, 1.61, -4.2, -1.2, 0.9], "log10_prefactor": 13.0}, {"step": "C2H2* → C2H2(g)", "times": "1/3", "rev-vdW-DF2": [2.7, 2.7, -10.9, -6.0, -2.6], "r²SCAN+rVV10": [3.07, 3.07, -14.9, -9.3, -5.4], "optB88-vdW": [2.54, 2.54, -9.2, -4.6, -1.4], "RPBE": [1.91, 1.91, -2.5, 0.9, 3.3], "log10_prefactor": 17.7}, {"step": "Pt* → Pt(s)", "reaction_energy_eV": {"rev-vdW-DF2": -1.16, "r²SCAN+rVV10": -1.13, "optB88-vdW": -1.11, "RPBE": -1.03}}]}]}, "competing_reactions": {"fastest_steps_of_each_reactant_and_ligand": {"Pt(CH3)2(CO)2*": [{"step": "Pt(CH3)2(CO)2* → Pt(CH3)2(CO)* + CO*", "values": "as above"}, {"step": "Pt(CH3)2(CO)2* → Pt(CH3)(CO)2* + CH3*", "rev-vdW-DF2": [-0.27, 0.73, 5.4, 6.6, 7.5], "r²SCAN+rVV10": [-0.44, 0.62, 6.5, 7.6, 8.3], "optB88-vdW": [-0.19, 0.81, 4.5, 5.9, 6.9], "RPBE": [-0.17, 0.99, 2.6, 4.4, 5.6], "bonds_at_the_saddle": "Pt–C 2.30 Å", "log10_prefactor": 13.1}, {"step": "Pt(CH3)2(CO)2* + H* → Pt(CH3)(CO)2* + CH4*", "rev-vdW-DF2": [-0.14, 0.83, 4.7, 6.3, 7.4], "r²SCAN+rVV10": [-0.14, 0.89, 4.0, 5.7, 6.9], "optB88-vdW": [-0.16, 0.85, 4.4, 6.0, 7.2], "RPBE": [-0.38, 0.86, 4.4, 6.0, 7.1], "bonds_at_the_saddle": "Pt–C 2.30 Å, C–H 1.54 Å", "log10_prefactor": 13.6}, {"step": "Pt(CH3)2(CO)2* → Pt(CH3)2(CO)2(g)", "rev-vdW-DF2": [2.74, 2.74, -10.2, -5.3, -1.9], "r²SCAN+rVV10": [3.23, 3.23, -15.4, -9.6, -5.5], "optB88-vdW": [2.74, 2.74, -10.3, -5.3, -1.9], "RPBE": [1.11, 1.11, 7.2, 9.0, 10.3], "log10_prefactor": 18.8}], "CH3CH(CH3)OH*": [{"step": "CH3CH(CH3)OH* → CH3C(CH3)OH* + H*", "note": "In DFT further bonds parted beyond its top.", "rev-vdW-DF2": [-0.25, 0.49, 9.8, 10.4, 10.8], "r²SCAN+rVV10": [-0.39, 0.53, 9.3, 10.0, 10.5], "optB88-vdW": [-0.16, 0.54, 9.2, 9.9, 10.4], "RPBE": [0.1, 0.55, 9.1, 9.8, 10.3], "bonds_at_the_saddle": "C–H 1.92 Å", "log10_prefactor": 14.7}, {"step": "CH3CH(CH3)OH* → CH3CH(CH3)OH(g)", "rev-vdW-DF2": [0.75, 0.75, 9.1, 10.3, 11.1], "r²SCAN+rVV10": [0.95, 0.95, 6.9, 8.5, 9.6], "optB88-vdW": [0.82, 0.82, 8.4, 9.7, 10.6], "RPBE": [-0.12, 0.0, 13.0, 13.1, 13.1], "log10_prefactor": 16.9}, {"step": "CH3CH(CH3)OH* → CH3CH(CH3)O* + H*", "rev-vdW-DF2": [0.38, 0.82, 5.3, 6.5, 7.4], "r²SCAN+rVV10": [0.13, 0.83, 5.3, 6.5, 7.3], "optB88-vdW": [0.47, 0.86, 5.0, 6.3, 7.1], "RPBE": [0.84, 1.02, 3.3, 4.8, 5.9], "bonds_at_the_saddle": "O–H 1.68 Å", "log10_prefactor": 13.8}], "CH3*": [{"step": "CH3* → CH2* + H*", "values": "as above"}, {"step": "CH3* → CH3(g)", "rev-vdW-DF2": [2.28, 2.28, -7.2, -3.2, -0.5], "r²SCAN+rVV10": [2.24, 2.24, -6.8, -2.9, -0.2], "optB88-vdW": [2.25, 2.25, -6.9, -3.0, -0.3], "RPBE": [1.75, 1.75, -1.6, 1.4, 3.5], "log10_prefactor": 16.8}], "CO*": [{"step": "CO* → CO(g)", "values": "as above"}, {"step": "CO* → C* + O*", "rev-vdW-DF2": [1.74, 3.55, -25.0, -18.5, -13.9], "r²SCAN+rVV10": [1.47, 3.54, -24.9, -18.4, -13.8], "optB88-vdW": [1.81, 3.63, -25.8, -19.2, -14.5], "RPBE": [2.13, 3.86, -28.3, -21.2, -16.2], "bonds_at_the_saddle": "C–O 1.90 Å", "log10_prefactor": 12.7}]}, "the_precursor_alone": {"about": "One dose and purge of the precursor on the clean face at 400 °C, in rev-vdW-DF2's simulation.", "gases_given_off_less_taken_up_per_nm2": {"CO(g)": 50000, "H2(g)": 35000, "C2H2(g)": 20000, "CH4(g)": 10000, "CH3(g)": 37, "C2H4(g)": 13}, "left_on_each_nm2": {"C*": 3.7, "C2*": 0.81, "CHC*": 0.075}, "one_of_its_routes": "Pt(CH3)2(CO)2(g) → Pt(s) + 1/2 C2H2(g) + 2 CO(g) + 1/2 H2(g) + CH4(g)", "steps": [{"step": "Pt(CH3)2(CO)2(g) → Pt(CH3)2(CO)2*", "values": "as above"}, {"step": "Pt(CH3)2(CO)2* → Pt(CH3)2(CO)* + CO*", "values": "as above"}, {"step": "Pt(CH3)2(CO)* → Pt(CH3)2* + CO*", "values": "as above"}, {"step": "Pt(CH3)2* → Pt(CH3)* + CH3*", "values": "as above"}, {"step": "CO* → CO(g)", "times": "2", "values": "as above"}, {"step": "CH3* → CH2* + H*", "values": "as above"}, {"step": "CH2* → CH* + H*", "values": "as above"}, {"step": "Pt(CH3)* + H* → Pt* + CH4*", "values": "as above"}, {"step": "CH4* → CH4(g)", "values": "as above"}, {"step": "2 CH* → C2H2*", "times": "1/2", "values": "as above"}, {"step": "C2H2* → C2H2(g)", "times": "1/2", "values": "as above"}, {"step": "2 H* → H2*, with no saddle by assumption", "times": "1/2", "note": "Many starts of H2* fell apart as they relaxed on the learned potential PET-MAD, so the simulation lets it split and rejoin with no saddle, beside any path that has one. DFT didn't test that.", "reaction_energy_eV": {"rev-vdW-DF2": 0.86, "r²SCAN+rVV10": 1.13, "optB88-vdW": 0.69, "RPBE": 0.65}}, {"step": "H2* → H2(g)", "times": "1/2", "rev-vdW-DF2": [0.06, 0.06, 11.6, 11.6, 11.5], "r²SCAN+rVV10": [0.08, 0.08, 11.4, 11.4, 11.3], "optB88-vdW": [0.07, 0.07, 11.5, 11.5, 11.4], "RPBE": [-0.04, 0.0, 12.7, 12.4, 12.3], "log10_prefactor": 12.1}, {"step": "Pt* → Pt(s)", "values": "as above"}]}, "by_thermodynamics": {"about": "Each reactant's most favourable overall reaction by itself or with the film, whatever its rate, among the calculated solids and this network's gases, by rev-vdW-DF2's free energy at 300 °C.", "Pt(CH3)2(CO)2": {"reaction": "Pt(CH3)2(CO)2(g) → Pt(s) + 3/2 C(s) + CO2(g) + 3/2 CH4(g)", "electronic energy, and free energy at 200, 300 and 400 °C with each gas at 1 bar, in eV": {"rev-vdW-DF2": [-2.82, -3.36, -3.47, -3.57], "r²SCAN+rVV10": [-2.94, -3.48, -3.59, -3.69], "optB88-vdW": [-2.75, -3.29, -3.4, -3.5], "RPBE": [-2.19, -2.73, -2.84, -2.94]}, "agreement": "The functionals agree on the sign at 300 °C, where they differ by up to 0.75 eV, or 23% of its mean size."}, "CH3CH(CH3)OH": {"reaction": "CH3CH(CH3)OH(g) → 1/2 C(s) + 1/2 CO2(g) + 2 CH4(g)", "electronic energy, and free energy at 200, 300 and 400 °C with each gas at 1 bar, in eV": {"rev-vdW-DF2": [-0.65, -1.7, -1.89, -2.07], "r²SCAN+rVV10": [-0.63, -1.68, -1.87, -2.05], "optB88-vdW": [-0.7, -1.75, -1.94, -2.12], "RPBE": [-0.94, -1.99, -2.18, -2.36]}, "agreement": "The functionals agree on the sign at 300 °C, where they differ by up to 0.31 eV, or 16% of its mean size."}}, "decomposition_in_the_gas": {"method": "Single points in Gaussian bases in our DFT code, on PBE0-D3(BJ) structures, for the single steps that a search with the learned potential OrbMol-v2 found likeliest. Saddles have transition-state theory's rates, and bonds that break without one a ceiling, from rejoining at every collision. The rates are for 10 Pa of the vapour in 100 Pa of N2, and are forward ones alone, so less is lost where the products rejoin. Surfaces, chains and routes of several steps aren't counted, and can be far faster. Against 5 measured rates of silanes' and aluminium alkyls' eliminations at high pressure, the rates were off by a mean factor of 18.1 in ωB97M-V, 19.8 in PBE0-D3(BJ) and 86.0 in r²SCAN-D4. As free-energy barriers, in ωB97M-V, 8 differences between them of over 0.2 eV (0.68 on average) were 29% off, and 100% had the right sign. So ωB97M-V missed our pass mark (tenfold, with differences under 50% off and 85% right in sign). No transition metal's rate was checked, nor the slowing at low pressure. These rates aren't in the simulation.", "Pt(CH3)2(CO)2": {"fastest_at_400_°C": "Pt(CH3)2(CO)2 → Pt(CH3)2(CO) + CO", "log10 of a ceiling on the calculated channels' forward rate per second at 200, 300 and 400 °C": {"ωB97M-V": [2.3, 4.1, 5.1], "PBE0-D3(BJ)": [1.0, 3.3, 4.6], "r²SCAN-D4": [0.5, 3.0, 4.4], "ωB97M(2)": [1.6, 3.6, 4.8], "CCSD(T)": [2.5, 4.2, 5.2]}}, "CH3CH(CH3)OH": {"fastest_at_400_°C": "CH3CH(CH3)OH → CH3CHCH2 + H2O", "log10 of the calculated channels' forward rate per second at 200, 300 and 400 °C": {"ωB97M-V": [-16.1, -10.9, -7.3], "PBE0-D3(BJ)": [-15.7, -10.5, -6.9], "r²SCAN-D4": [-14.0, -9.2, -5.6], "ωB97M(2)": [-16.6, -11.3, -7.6], "CCSD(T)": [-16.9, -11.6, -7.8]}}}}, "simulated_growth": {"about": "Simulated every 25 °C. Growth is the metal's atoms a nm² in the last cycle, and counts from 0.15. It's unlimited, as in chemical vapour deposition, if it's over 30 or if a dose of the precursor by itself still deposits over a quarter as much after 200 to 1,900 s of it, on the shared steps, which lack any traps or routes that this cycle's add. That deposit may then still be changing, by tenfold or more. What one reactant deposits otherwise is named at about that share, and etching is a net loss of the metal. Such rates assume an endless supply of gas. Self-limited growth needn't be saturated, since the cycle may clear the residues that stop a reactant by itself. A window is where growth is self-limited, the metal's share of the deposit is within 9 at.% of the film's, the precursor doesn't go on depositing with its residues, and no foreign solid is named. One is named only if it's favoured at the end of every dose (in unlimited growth, of the precursor's), among the elements and the incomplete set of compounds, nearly all binary, that were calculated. The face also has to hold over one atom a nm² of each of its foreign elements, even if only in whole ligands, so a solid may be favoured within a window too. Of several, the one that gains most for each of its atoms is named, though another may be more stable. Wherever growth passed those tests as self-limited, up to five cycles were also run with the precursor's dose 100 times as long, and likewise with that of any co-reactant with Al or Zn. The precursor's part of a deposit is its metal, and that co-reactant's is all the rest. Unless that part was then under 4.5 atoms a nm², or under 7.5 times the usual growth, whole runs followed with the dose 10 and 100 times as long, and one that swings gives its mean. A rise from one length to the next is steep if each usual dose's length adds over 0.15 atoms a nm², and over a quarter of the usual growth. Growth doesn't count as self-limited where that part passes 45 atoms a nm² (80 for the precursor on a metal, with a co-reactant of Si or B, or with one of Al or Zn where the precursor alone deposits under 0.15) with or after a steep rise, even if it then levels off. Where the hundredfold dose gave under 45, but over 13.5 and over 22.5 times the usual growth, a dose 1,000 times as long was run too, which counts only if its own rise is steep. All those runs start from the clean face, which a longer dose can poison sooner, so a rise can be missed. The amounts are given up to 400 °C, and not for the further runs. All four functionals put every checked deposition from a halide, a carbonyl or RuO4 too far uphill, by about half of its enthalpy's mean size, so a lack of growth, or etching, may be false even where they agree.", "doubt": "The precursor's carbon has no sink in the model's main runs, so any that stays shuts the face, and limits the growth by assumption. A lack of deposition by the precursor alone, or a window's upper end, is therefore no sign that it's stable. In the other limit, if its carbon can also become graphite with no barrier, which may be too easy, the precursor alone first goes on depositing at 125 °C in rev-vdW-DF2. Only bare C atoms and chains become graphite, so any other fragments can jam the face, and delay that by over 100 K.", "rev-vdW-DF2": {"outcomes": {"50 to 100 °C": "no growth of Pt, with solid C favoured", "125 to 650 °C": "unlimited growth, with solid C favoured"}, "°C": [100, 150, 200, 250, 300, 350, 400], "Pt in a cycle": [0.07, 1.2, 35, 380, 2500], "Pt from the precursor alone, with no sink for its carbon": [0.071, 1.4, 34, 380, 2500], "Pt from the precursor alone, if its residues can form solids, and its carbon graphite, with no barrier": [0.071, 1.4, 38, 430, 3200, 17000, 66000], "earlier_cycles_that_did_grow_where_the_last_doesn't,_if_ten_or_more": {"50 °C": 19}, "C left in broken ligands by its first dose": [10, 11, 11, 11, 9.7], "at_100_°C_where_the_cycles_give_no_growth": {"left_on_each_nm2": {"CH2C*": 5.2, "CH3C*": 0.27, "CH*": 0.11}, "most_limiting_step": "C2H2* → C2H2(g), in the dose and purge of Pt(CH3)2(CO)2. Its barrier on the bare face is 2.70 eV. Made ten times faster both ways, it raises the growth a few cycles later from 0.07 to 0.14, the most of 18 tried that pile up no residue. Over the last 20 of 200 more cycles the mean growth is 0.14 with that haste, and 0.07 without."}}, "r²SCAN+rVV10": {"outcomes": {"50 to 100 °C": "no growth of Pt, with solid C favoured", "125 to 650 °C": "unlimited growth, with solid C favoured"}, "°C": [100, 150, 200, 250, 300, 350, 400], "Pt in a cycle": [0.15, 1.5, 13, 130, 870, 2000], "Pt from the precursor alone, with no sink for its carbon": [0.077, 1.4, 6.0, 92, 670, 1900], "Pt from the precursor alone, if its residues can form solids, and its carbon graphite, with no barrier": [0.078, 1.5, 17, 190, 1600, 10000, 52000], "still_changing_in_the_last_cycle": "50 to 75 °C", "earlier_cycles_that_did_grow_where_the_last_doesn't,_if_ten_or_more": {"50 °C": 31, "75 °C": 23, "100 °C": 32}, "C left in broken ligands by its first dose": [7.0, 12, 11, 11, 12, 10, 9.3], "at_100_°C_where_the_cycles_give_no_growth": {"left_on_each_nm2": {"CH3C*": 4.6, "CH2C*": 1.9, "H*": 1.5, "CH*": 0.44}, "most_limiting_step": "Pt(CH3)2(CO)2* → Pt(CH2)(CH3)(CO)2* + H*, in the dose and purge of Pt(CH3)2(CO)2. Its barrier on the bare face is 0.72 eV. Made ten times faster both ways, it raises the growth a few cycles later from 0.15 to 0.37, the most of 17 tried that pile up no residue. Over the last 20 of 200 more cycles the mean growth is 0.33 with that haste, and 0.15 without."}}, "optB88-vdW": {"outcomes": {"50 to 100 °C": "no growth of Pt, with solid C favoured", "125 to 650 °C": "unlimited growth, with solid C favoured"}, "°C": [100, 150, 200, 250, 300, 350, 400], "Pt in a cycle": [0.083, 1.3, 940, 5800, 22000], "Pt from the precursor alone, with no sink for its carbon": [0.12, 3.1, 85, 940, 5900, 22000], "Pt from the precursor alone, if its residues can form solids, and its carbon graphite, with no barrier": [0.12, 3.2, 92, 1000, 6800, 32000, 90000], "still_changing_in_the_last_cycle": "50 to 75 °C", "earlier_cycles_that_did_grow_where_the_last_doesn't,_if_ten_or_more": {"50 °C": 14, "75 °C": 74, "100 °C": 35}, "C left in broken ligands by its first dose": [11, 11, 11, 11, 9.9, 6.0], "at_100_°C_where_the_cycles_give_no_growth": {"left_on_each_nm2": {"CH2C*": 5.4}, "most_limiting_step": "None was confirmed. Making 2 CH* → C2H2* ten times faster both ways raises the growth a few cycles later from 0.083 to 0.15, the most of 15 tried that pile up no residue, but that gain fades. Over the last 20 of 200 more cycles the mean growth is 0.092 with that haste, and 0.081 without. No other step was followed so long."}}, "RPBE": {"outcomes": {"50 to 75 °C": "no growth of Pt, with solid C favoured", "100 to 650 °C": "unlimited growth, with solid C favoured"}, "°C": [100, 150, 200, 250, 300, 350, 400], "Pt in a cycle": [0.19, 0.95, 4.8, 67, 100, 380, 1100], "Pt from the precursor alone, with no sink for its carbon": [0.14, 0.5, 1.5, 34, 100, 380, 1100], "Pt from the precursor alone, if its residues can form solids, and its carbon graphite, with no barrier": [0.14, 1.8, 22, 180, 840, 4500, 22000], "still_changing_in_the_last_cycle": "150 to 175 °C", "C left in broken ligands by its first dose": [4.7, 4.4, 3.9, 6.0, 3.0, 3.1, 3.2], "at_75_°C_where_the_cycles_give_no_growth": {"left_on_each_nm2": {"CH*": 4.7}, "most_limiting_step": "2 CH* → C2H2*, in the dose and purge of Pt(CH3)2(CO)2. Its barrier on the bare face is 1.61 eV. Made ten times faster both ways, it raises the growth a few cycles later from 0.051 to 0.16, the most of 13 tried that pile up no residue. Over the last 20 of 200 more cycles the mean growth is 0.17 with that haste, and 0.051 without."}}, "rev-vdW-DF2, if every adsorbate crowds every other": {"50 °C": "no growth of Pt, with solid C favoured", "75 °C": "unlimited growth, with solid C favoured", "100 to 150 °C": "self-limited growth, with solid C favoured", "175 °C": "growth, with solid C favoured; the deposit rises steeply with a longer dose of Pt(CH3)2(CO)2, to several layers", "200 to 650 °C": "unlimited growth, with solid C favoured"}}, "one_simulated_cycle": {"about": "Cycle 100 of rev-vdW-DF2's simulation at 125 °C, on each nm². Only the largest amounts are given.", "doses": [{"dose": "Pt(CH3)2(CO)2", "gases_given_off_less_taken_up": {"CO(g)": 0.39, "Pt(CH3)2(CO)2(g)": -0.2, "H2(g)": 0.18, "C2H2(g)": 0.13, "CH4(g)": 0.1}, "left_after_its_purge": {"CH2C*": 5.2, "CH3C*": 0.16, "CH*": 0.098}}, {"dose": "CH3CH(CH3)OH", "gases_given_off_less_taken_up": {"H2(g)": 0.067, "C2H2(g)": 0.018}, "left_after_its_purge": {"CH2C*": 5.4}}]}, "simulated_window_up_to_400_°C": {"rev-vdW-DF2": "none", "r²SCAN+rVV10": "none", "optB88-vdW": "none", "RPBE": "none", "agreement": "No functional has one.", "rev-vdW-DF2, if every adsorbate crowds every other": "none", "rev-vdW-DF2, if the steps whose tops weren't found have no barrier": "none"}}